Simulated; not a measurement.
{"material": "TiC on β-Ga₂O₃(001)", "family": "contacts to zinc oxide and gallium oxide", "design": {"semiconductor": "beta-Ga2O3", "face": "(001)", "contact": "TiC"}, "name": "TiC on β-Ga₂O₃(001)", "semiconductor": "beta-Ga2O3", "semiconductor_face": "(001)", "contact": "TiC", "contact_structure": "rock salt", "contact_space_group": "Fm-3m", "spin": "none, so any magnetic order is left out", "terminating_element": null, "segregated_element": null, "method": "Periodic cells of alternating semiconductor and contact, each with two interfaces and its own orientation of the contact, which takes the strain. The learned potential PET-MAD chose each cell's endings and arrangement. The DFT code then relaxed all but the semiconductor's middle in r²SCAN (PAW, 480 eV). A barrier joins r²SCAN's Fermi level to the bulk's HSE06 band edges through the electrostatic potential in that middle. It and the interface energy are means of the cell's two interfaces. The interface energy is against the bulk semiconductor and the strained contact, whose strain energy is the learned potential's, at the chemical potentials given, which are in the middle of any range that is left free, and against the pure element for any added atoms. That with no reservoir has each cell at the potentials that favour it least, of those that the two crystals allow. A relaxation has settled once its forces are under 0.12 eV/Å and the next step promises under 0.03 eV, or once they are under 0.35 eV/Å and two steps have gained under 0.03 eV.", "check_against_measurements": {"summary": "This method failed its comparison with measurements on such contacts. Against published electron barriers of 28 contacts on ZnO and β-Ga₂O₃, it was 0.57 eV off (root mean square), and 0.28 eV too low on average. The difference between two contacts was 0.75 eV off, which is worse than the 0.25 eV of predicting none, as it makes barriers vary with the metal far more than measured ones do. Compounds and interface energies are unchecked. That comparison came before the search was made to favour stoichiometric faces, and a rerun of most of its cases was still worse than predicting none. The calculated gaps of ZnO and β-Ga₂O₃ are only 2.50 and 4.19 eV, against a measured 3.35 (as quoted in Allen's thesis, University of Canterbury, 2008) and 4.88 (as quoted by Mock et al., Physical Review B 96, 245205, 2017), so hole barriers are probably too low. So these values are this method's, and aren't known to be a real contact's.", "properties": {}}, "notes": ["every interface is clean and at 0 K; the search lets the outer 3 to 4 Å of each crystal mix, which for a reactive metal can take up most or all of the contact, as that may be only 11 Å thick", "the search is short and can miss the lowest arrangement, and the barriers have no image lowering or band bending", "the k-mesh is shifted to leave out the zone's centre, so states at a band's very edge aren't sampled; a negative barrier means that the Fermi level lies in the band, and its size is rough", "in choosing the cells, any more or less O than a stoichiometric face has was priced at whichever end of the semiconductor's range of chemical potentials favours it least"], "caution": "Some of these results are doubtful; see the notes after them.", "electron_barrier_eV": 0.01, "hole_barrier_eV": 4.18, "hse06_band_gap_eV": 4.19, "interface_energy_J_per_m2": 0.31, "interface_energy_with_no_reservoir_J_per_m2": 1.52, "values_are": "means over the cells", "cells_without_a_result": 0, "barrier_standard_error_eV": 0.19, "barrier_standard_error_is": "from the 0.27 eV by which such a contact's cells usually scatter", "chemical_potentials_against_the_elements_eV": {"Ga": -2.61, "O": -1.74, "Ti": -1.04, "C": -1.04}, "cells": [{"contact_face": "(110)", "contact_strains_percent": [5.3, 0.1], "area_angstrom2": 55.9, "formula": "C29Ga49O76Ti35", "electron_barrier_eV": -0.09, "hole_barrier_eV": 4.28, "interface_energy_J_per_m2": -0.27, "k_mesh": [4, 4, 1], "largest_force_eV_per_angstrom": 0.044, "relaxation_settled": true, "thickest_mixed_layer_angstrom": 0.3, "contact_atoms": 64, "contact_atoms_over_3.6_angstrom_from_the_semiconductors": 30, "structure_from_the_learned_potential": {"lattice_angstrom": [[4.557, 6.128, 0.0], [-4.557, 6.128, 0.0], [2.354, -2.779, 36.739]], "species": ["Ti", "Ti", "Ti", "Ti", "C", "C", "C", "C", "Ti", "Ti", "Ti", "C", "C", "Ti", "C", "C", "O", "O", "C", "Ti", "Ti", "Ti", "Ti", "O", "O", "O", "Ga", "Ga", "Ga", "O", "O", "O", "Ga", "Ga", "Ga", "O", "O", "O", "O", "O", "O", "Ga", "Ga", "Ga", "O", "O", "O", "Ga", "Ga", "Ga", "O", "O", "O", "O", "O", "O", "Ga", "Ga", "Ga", "O", "O", "O", "Ga", "Ga", "Ga", "O", "O", "O", "O", "O", "O", "Ga", "Ga", "Ga", "O", "O", "O", "Ga", "Ga", "Ga", "O", "O", "O", "O", "O", "O", "Ga", "Ga", "Ga", "O", "O", "O", "Ga", "Ga", "Ga", "O", "O", "O", "O", "O", "O", "Ga", "Ga", "Ga", "O", "O", "O", "Ga", "Ga", "Ga", "O", "O", "O", "O", "O", "O", "Ga", "Ga", "Ga", "O", "O", "O", "Ga", "Ga", "Ga", "O", "O", "O", "O", "O", "O", "Ga", "Ga", "Ga", "O", "O", "Ga", "Ga", "O", "Ga", "O", "O", "O", "Ti", "Ti", "O", "Ti", "Ga", "O", "C", "C", "C", "C", "Ti", "Ti", "Ti", "Ti", "C", "C", "C", "C", "Ti", "Ti", "Ti", "Ti", "Ti", "Ti", "Ti", "Ti", "C", "C", "C", "C", "Ti", "Ti", "Ti", "Ti", "C", "C", "C", "C", "Ti", "Ti", "Ti", "Ti", "C", "C", "C", "C"], "cartesian_positions_angstrom": [[2.664, 4.812, -15.377], [2.656, 7.904, -15.406], [-1.905, 7.895, -15.366], [-1.917, 4.825, -15.369], [0.393, 4.83, -15.358], [0.368, 1.754, -15.38], [0.376, 10.925, -15.296], [0.369, 7.912, -15.324], [-4.205, 6.423, -13.958], [0.388, 3.274, -13.888], [0.433, 6.415, -13.891], [-1.93, 6.363, -13.801], [2.684, 6.335, -13.797], [0.372, 9.343, -13.791], [-1.938, 9.398, -13.737], [-1.894, 3.316, -13.761], [0.339, 4.92, -12.494], [0.596, 7.835, -12.482], [0.356, 1.7, -12.444], [-1.561, 4.885, -12.414], [2.645, 4.805, -12.38], [2.767, 7.839, -12.419], [-2.244, 7.754, -12.308], [-0.037, 10.499, -11.971], [-2.114, 6.143, -11.022], [2.862, 6.388, -10.779], [0.053, 9.532, -10.344], [1.518, 3.449, -10.323], [-1.444, 3.396, -10.224], [-1.424, 8.401, -10.105], [1.487, 8.491, -9.836], [0.079, 2.367, -9.638], [-0.134, 0.517, -9.518], [1.615, 6.664, -9.342], [-1.549, 6.622, -9.327], [0.028, 10.902, -9.024], [1.492, 4.748, -8.836], [-1.477, 4.69, -8.77], [0.013, 6.782, -8.196], [-3.059, 6.739, -8.162], [3.061, 6.755, -8.065], [-3.018, 4.831, -7.44], [0.001, 4.808, -7.411], [3.016, 4.826, -7.422], [-1.528, 9.033, -7.259], [1.525, 9.058, -7.149], [0.008, 2.942, -7.03], [-3.041, 8.071, -6.802], [-0.002, 8.113, -6.799], [-1.514, 1.984, -6.747], [-1.517, 5.237, -6.269], [-0.001, 11.27, -6.319], [1.518, 5.212, -6.277], [3.034, 7.576, -5.025], [-0.004, 7.619, -5.06], [-3.03, 7.593, -5.052], [-1.519, 4.751, -4.484], [0.0, 10.878, -4.484], [1.519, 4.751, -4.484], [-1.519, 9.885, -4.196], [0.0, 3.757, -4.196], [1.519, 9.885, -4.196], [-1.519, 7.976, -3.866], [0.0, 1.848, -3.866], [1.519, 7.976, -3.866], [-1.519, 6.085, -3.178], [0.0, 12.213, -3.178], [1.519, 6.085, -3.178], [3.038, 8.141, -2.462], [0.0, 8.141, -2.462], [-3.038, 8.141, -2.462], [3.038, 6.251, -1.775], [0.0, 6.251, -1.775], [-3.038, 6.251, -1.775], [3.038, 4.341, -1.445], [0.0, 4.341, -1.445], [-3.038, 4.341, -1.445], [-1.519, 3.348, -1.156], [0.0, 9.476, -1.156], [1.519, 3.348, -1.156], [-1.519, 6.604, -0.616], [0.0, 0.476, -0.616], [1.519, 6.604, -0.616], [-1.519, 2.88, 0.616], [0.0, 9.008, 0.616], [1.519, 2.88, 0.616], [-1.519, 6.136, 1.156], [0.0, 0.008, 1.156], [1.519, 6.136, 1.156], [3.038, 5.143, 1.445], [0.0, 5.143, 1.445], [-3.038, 5.143, 1.445], [-1.519, 9.361, 1.775], [0.0, 3.233, 1.775], [1.519, 9.361, 1.775], [-1.519, 7.471, 2.462], [0.0, 1.343, 2.462], [1.519, 7.471, 2.462], [-1.519, 3.399, 3.178], [0.0, 9.527, 3.178], [1.519, 3.399, 3.178], [3.038, 7.636, 3.866], [0.0, 7.636, 3.866], [-3.038, 7.636, 3.866], [3.038, 5.727, 4.196], [0.0, 5.727, 4.196], [-3.038, 5.727, 4.196], [-1.519, 4.734, 4.484], [0.0, 10.861, 4.484], [1.519, 4.734, 4.484], [-1.515, 7.984, 5.072], [0.003, 1.893, 5.044], [1.516, 8.007, 5.039], [-1.502, 4.373, 6.305], [-0.007, 10.386, 6.274], [1.506, 4.294, 6.294], [1.544, 7.509, 6.773], [-0.01, 1.405, 6.786], [-1.515, 7.493, 6.812], [3.051, 6.535, 7.099], [-3.053, 6.57, 7.21], [0.024, 6.6, 7.305], [-3.038, 4.649, 7.403], [3.036, 4.656, 7.415], [0.002, 4.672, 7.468], [1.591, 8.873, 8.047], [-0.055, 2.752, 8.108], [-1.526, 8.797, 8.227], [-0.014, 10.868, 8.796], [1.608, 4.739, 8.858], [-1.471, 4.826, 8.962], [0.14, 8.96, 9.28], [1.391, 2.835, 9.344], [-1.506, 2.911, 9.662], [3.095, 7.102, 9.834], [-3.087, 7.152, 10.007], [-0.003, 12.101, 10.222], [-1.548, 6.162, 10.277], [-0.188, 7.421, 10.364], [1.713, 5.94, 10.391], [1.43, 9.32, 10.628], [0.142, 3.257, 10.779], [-1.504, 5.396, 12.021], [0.851, 8.232, 12.202], [0.32, 5.094, 12.384], [-2.134, 8.229, 12.425], [0.506, 2.109, 12.426], [-0.085, 11.259, 12.498], [2.765, 8.171, 12.5], [0.473, 9.642, 13.603], [0.518, 6.65, 13.64], [-4.13, 6.679, 13.749], [0.439, 3.588, 13.752], [-1.893, 6.67, 13.792], [-1.828, 9.612, 13.862], [-1.851, 3.537, 13.916], [2.74, 6.704, 13.918], [-1.845, 5.128, 15.238], [-1.814, 8.161, 15.261], [2.726, 8.186, 15.317], [2.724, 5.091, 15.283], [0.436, 8.161, 15.309], [0.436, 11.244, 15.304], [0.47, 5.118, 15.328], [0.449, 2.039, 15.386], [-1.838, 3.591, 16.848], [-1.824, 6.638, 16.83], [-1.815, 9.71, 16.84], [2.727, 6.632, 16.856], [0.447, 6.648, 16.8], [0.447, 9.7, 16.8], [-4.108, 6.63, 16.82], [0.452, 3.584, 16.818], [0.449, 11.233, 18.337], [0.454, 2.047, 18.354], [0.452, 5.11, 18.34], [0.451, 8.177, 18.343], [-1.827, 8.172, 18.337], [2.729, 5.107, 18.348], [2.725, 8.173, 18.345], [-1.828, 5.11, 18.333], [2.724, 6.643, 19.863], [-1.827, 3.573, 19.833], [-1.822, 6.65, 19.849], [-1.829, 9.7, 19.853], [0.449, 3.579, 19.871], [0.453, 6.64, 19.869], [0.453, 9.702, 19.868], [-4.11, 6.642, 19.869]]}, "structure_relaxed_in_r2scan": {"lattice_angstrom": [[4.557, 6.128, 0.0], [-4.557, 6.128, 0.0], [2.349, -2.747, 36.696]], "species": ["Ti", "Ti", "Ti", "Ti", "C", "C", "C", "C", "Ti", "Ti", "Ti", "C", "C", "Ti", "C", "C", "O", "O", "C", "Ti", "Ti", "Ti", "Ti", "O", "O", "O", "Ga", "Ga", "Ga", "O", "O", "O", "Ga", "Ga", "Ga", "O", "O", "O", "O", "O", "O", "Ga", "Ga", "Ga", "O", "O", "O", "Ga", "Ga", "Ga", "O", "O", "O", "O", "O", "O", "Ga", "Ga", "Ga", "O", "O", "O", "Ga", "Ga", "Ga", "O", "O", "O", "O", "O", "O", "Ga", "Ga", "Ga", "O", "O", "O", "Ga", "Ga", "Ga", "O", "O", "O", "O", "O", "O", "Ga", "Ga", "Ga", "O", "O", "O", "Ga", "Ga", "Ga", "O", "O", "O", "O", "O", "O", "Ga", "Ga", "Ga", "O", "O", "O", "Ga", "Ga", "Ga", "O", "O", "O", "O", "O", "O", "Ga", "Ga", "Ga", "O", "O", "O", "Ga", "Ga", "Ga", "O", "O", "O", "O", "O", "O", "Ga", "Ga", "Ga", "O", "O", "Ga", "Ga", "O", "Ga", "O", "O", "O", "Ti", "Ti", "O", "Ti", "Ga", "O", "C", "C", "C", "C", "Ti", "Ti", "Ti", "Ti", "C", "C", "C", "C", "Ti", "Ti", "Ti", "Ti", "Ti", "Ti", "Ti", "Ti", "C", "C", "C", "C", "Ti", "Ti", "Ti", "Ti", "C", "C", "C", "C", "Ti", "Ti", "Ti", "Ti", "C", "C", "C", "C"], "cartesian_positions_angstrom": [[2.663, 4.78, -15.381], [2.665, 7.878, -15.417], [-1.888, 7.867, -15.367], [-1.9, 4.806, -15.363], [0.402, 4.804, -15.351], [0.374, 1.726, -15.359], [0.387, 10.902, -15.275], [0.377, 7.891, -15.31], [-4.217, 6.398, -13.96], [0.387, 3.237, -13.903], [0.483, 6.392, -13.901], [-1.912, 6.336, -13.79], [2.692, 6.316, -13.803], [0.394, 9.33, -13.81], [-1.935, 9.367, -13.731], [-1.87, 3.291, -13.745], [0.377, 4.889, -12.509], [0.643, 7.813, -12.481], [0.377, 1.671, -12.434], [-1.515, 4.887, -12.427], [2.6, 4.761, -12.407], [2.74, 7.806, -12.443], [-2.222, 7.726, -12.313], [-0.056, 10.471, -11.963], [-2.06, 6.116, -11.015], [2.841, 6.394, -10.758], [0.04, 9.533, -10.36], [1.488, 3.452, -10.333], [-1.452, 3.403, -10.208], [-1.438, 8.399, -10.118], [1.479, 8.516, -9.807], [0.074, 2.358, -9.614], [-0.165, 0.511, -9.572], [1.598, 6.681, -9.342], [-1.552, 6.638, -9.326], [0.02, 10.913, -9.001], [1.485, 4.761, -8.791], [-1.483, 4.693, -8.737], [0.002, 6.793, -8.161], [-3.044, 6.749, -8.137], [3.05, 6.773, -8.055], [-3.024, 4.852, -7.452], [0.001, 4.828, -7.409], [3.012, 4.851, -7.434], [-1.529, 9.06, -7.207], [1.522, 9.084, -7.091], [0.008, 2.962, -6.981], [-3.044, 8.081, -6.81], [-0.004, 8.124, -6.8], [-1.514, 1.993, -6.757], [-1.521, 5.248, -6.245], [-0.006, 11.284, -6.301], [1.52, 5.233, -6.25], [3.035, 7.601, -5.01], [-0.004, 7.64, -5.039], [-3.032, 7.617, -5.035], [-1.519, 4.751, -4.484], [0.0, 10.878, -4.484], [1.519, 4.751, -4.484], [-1.519, 9.885, -4.196], [0.0, 3.757, -4.196], [1.519, 9.885, -4.196], [-1.519, 7.976, -3.866], [0.0, 1.848, -3.866], [1.519, 7.976, -3.866], [-1.519, 6.085, -3.178], [0.0, 12.213, -3.178], [1.519, 6.085, -3.178], [3.038, 8.141, -2.462], [0.0, 8.141, -2.462], [-3.038, 8.141, -2.462], [3.038, 6.251, -1.775], [0.0, 6.251, -1.775], [-3.038, 6.251, -1.775], [3.038, 4.341, -1.445], [0.0, 4.341, -1.445], [-3.038, 4.341, -1.445], [-1.519, 3.348, -1.156], [0.0, 9.476, -1.156], [1.519, 3.348, -1.156], [-1.519, 6.604, -0.616], [0.0, 0.476, -0.616], [1.519, 6.604, -0.616], [-1.519, 2.88, 0.616], [0.0, 9.008, 0.616], [1.519, 2.88, 0.616], [-1.519, 6.136, 1.156], [0.0, 0.008, 1.156], [1.519, 6.136, 1.156], [3.038, 5.143, 1.445], [0.0, 5.143, 1.445], [-3.038, 5.143, 1.445], [-1.519, 9.361, 1.775], [0.0, 3.233, 1.775], [1.519, 9.361, 1.775], [-1.519, 7.471, 2.462], [0.0, 1.343, 2.462], [1.519, 7.471, 2.462], [-1.519, 3.399, 3.178], [0.0, 9.527, 3.178], [1.519, 3.399, 3.178], [3.038, 7.636, 3.866], [0.0, 7.636, 3.866], [-3.038, 7.636, 3.866], [3.038, 5.727, 4.196], [0.0, 5.727, 4.196], [-3.038, 5.727, 4.196], [-1.519, 4.734, 4.484], [0.0, 10.861, 4.484], [1.519, 4.734, 4.484], [-1.516, 7.971, 5.047], [0.001, 1.872, 5.023], [1.516, 7.989, 5.015], [-1.505, 4.346, 6.283], [-0.005, 10.385, 6.254], [1.507, 4.278, 6.268], [1.537, 7.5, 6.771], [-0.014, 1.393, 6.788], [-1.52, 7.5, 6.814], [3.045, 6.517, 7.045], [-3.051, 6.55, 7.144], [0.013, 6.571, 7.23], [-3.032, 4.634, 7.419], [3.033, 4.64, 7.424], [-0.002, 4.648, 7.469], [1.565, 8.861, 8.02], [-0.044, 2.735, 8.084], [-1.525, 8.808, 8.198], [-0.018, 10.871, 8.778], [1.577, 4.742, 8.823], [-1.493, 4.804, 8.932], [0.145, 8.955, 9.288], [1.383, 2.83, 9.353], [-1.507, 2.902, 9.702], [3.072, 7.097, 9.796], [-3.059, 7.14, 9.952], [-0.006, 12.114, 10.235], [-1.545, 6.137, 10.296], [-0.122, 7.344, 10.267], [1.651, 5.988, 10.37], [1.427, 9.312, 10.623], [0.122, 3.228, 10.754], [-1.508, 5.39, 12.039], [0.87, 8.231, 12.265], [0.327, 5.094, 12.401], [-2.134, 8.233, 12.436], [0.497, 2.121, 12.46], [-0.127, 11.268, 12.494], [2.792, 8.185, 12.526], [0.477, 9.649, 13.618], [0.534, 6.658, 13.663], [-4.13, 6.685, 13.759], [0.451, 3.594, 13.773], [-1.883, 6.678, 13.806], [-1.825, 9.613, 13.883], [-1.841, 3.552, 13.926], [2.728, 6.702, 13.949], [-1.851, 5.142, 15.247], [-1.817, 8.172, 15.272], [2.729, 8.196, 15.324], [2.74, 5.101, 15.288], [0.448, 8.184, 15.325], [0.453, 11.255, 15.332], [0.466, 5.125, 15.34], [0.442, 2.042, 15.403], [-1.835, 3.604, 16.852], [-1.814, 6.642, 16.831], [-1.823, 9.715, 16.845], [2.713, 6.646, 16.866], [0.456, 6.653, 16.797], [0.454, 9.717, 16.801], [-4.104, 6.639, 16.814], [0.455, 3.593, 16.814], [0.451, 11.244, 18.322], [0.45, 2.056, 18.344], [0.461, 5.119, 18.329], [0.45, 8.183, 18.327], [-1.82, 8.183, 18.332], [2.725, 5.117, 18.326], [2.726, 8.183, 18.343], [-1.826, 5.12, 18.317], [2.73, 6.654, 19.84], [-1.829, 3.587, 19.808], [-1.827, 6.656, 19.818], [-1.826, 9.703, 19.82], [0.461, 3.585, 19.855], [0.459, 6.648, 19.859], [0.454, 9.712, 19.847], [-4.109, 6.653, 19.853]]}}, {"contact_face": "(100)", "contact_strains_percent": [0.1, -0.7], "area_angstrom2": 74.5, "formula": "C47Ga64O96Ti55", "electron_barrier_eV": 0.11, "hole_barrier_eV": 4.07, "interface_energy_J_per_m2": 0.89, "rough_electron_barriers_at_the_semiconductors_upper_and_lower_faces_from_the_field_in_its_middle_eV": [-0.09, 0.32], "k_mesh": [4, 2, 1], "largest_force_eV_per_angstrom": 0.056, "relaxation_settled": true, "thickest_mixed_layer_angstrom": 0.4, "contact_atoms": 102, "contact_atoms_over_3.6_angstrom_from_the_semiconductors": 61, "structure_from_the_learned_potential": {"lattice_angstrom": [[-6.077, 0.0, 0.0], [0.0, -12.256, 0.0], [0.613, -4.247, 37.691]], "species": ["Ti", "Ti", "Ti", "Ti", "Ti", "C", "C", "Ti", "C", "C", "Ti", "Ti", "C", "C", "C", "C", "C", "Ti", "Ti", "Ti", "Ti", "O", "O", "Ti", "Ti", "C", "C", "Ti", "Ti", "O", "O", "O", "Ga", "Ga", "O", "Ga", "Ga", "O", "O", "Ga", "Ga", "Ga", "Ga", "O", "O", "O", "O", "O", "O", "O", "O", "Ga", "Ga", "Ga", "Ga", "O", "O", "O", "O", "Ga", "Ga", "Ga", "Ga", "O", "O", "O", "O", "O", "O", "O", "O", "Ga", "Ga", "Ga", "Ga", "O", "O", "O", "O", "Ga", "Ga", "Ga", "Ga", "O", "O", "O", "O", "O", "O", "O", "O", "Ga", "Ga", "Ga", "Ga", "O", "O", "O", "O", "Ga", "Ga", "Ga", "Ga", "O", "O", "O", "O", "O", "O", "O", "O", "Ga", "Ga", "Ga", "Ga", "O", "O", "O", "O", "Ga", "Ga", "Ga", "Ga", "O", "O", "O", "O", "O", "O", "O", "O", "Ga", "Ga", "Ga", "Ga", "O", "O", "O", "O", "Ga", "Ga", "Ga", "Ga", "O", "O", "O", "O", "O", "O", "O", "O", "Ga", "Ga", "Ga", "Ga", "O", "O", "O", "Ga", "Ga", "Ga", "O", "Ga", "O", "O", "O", "O", "O", "O", "O", "O", "Ga", "Ga", "Ga", "O", "Ga", "Ga", "O", "Ga", "O", "O", "Ga", "O", "C", "C", "C", "Ti", "Ti", "O", "O", "C", "O", "Ti", "Ti", "Ti", "Ti", "Ga", "Ti", "Ti", "C", "C", "C", "C", "C", "C", "C", "Ti", "Ti", "C", "Ti", "Ti", "Ti", "Ti", "Ti", "C", "C", "C", "C", "C", "C", "C", "C", "Ti", "Ti", "Ti", "Ti", "Ti", "Ti", "Ti", "Ti", "C", "C", "C", "C", "C", "C", "C", "C", "Ti", "Ti", "Ti", "Ti", "Ti", "Ti", "Ti", "Ti", "C", "C", "C", "C", "C", "C", "C", "C", "Ti", "Ti", "Ti", "Ti", "Ti", "Ti", "Ti", "Ti"], "cartesian_positions_angstrom": [[-1.675, -8.451, -14.5], [-4.716, -5.369, -14.474], [-1.677, -5.37, -14.447], [-1.688, -11.531, -14.462], [-4.725, -11.528, -14.461], [-0.144, -6.923, -14.42], [-3.208, -6.922, -14.416], [-4.713, -8.419, -14.464], [-3.202, -9.986, -14.414], [-0.16, -9.986, -14.414], [-1.686, -2.353, -14.403], [-4.723, -2.359, -14.398], [-0.171, -0.818, -14.278], [-3.207, -0.819, -14.274], [-0.144, -3.847, -14.225], [-3.22, -3.848, -14.213], [-1.666, -5.5, -12.436], [-3.199, -9.956, -12.407], [-0.145, -9.954, -12.406], [-0.23, -6.992, -12.354], [-3.104, -6.993, -12.35], [-4.741, -11.411, -12.328], [-1.704, -11.408, -12.325], [-0.215, -0.522, -12.231], [-3.242, -0.526, -12.222], [-1.669, -8.456, -12.174], [-4.706, -8.438, -12.165], [-0.254, -4.183, -11.993], [-3.08, -4.182, -11.988], [-4.703, -3.86, -10.66], [-0.031, -5.97, -10.645], [-3.244, -5.963, -10.64], [-4.909, -1.971, -10.579], [-1.879, -1.942, -10.5], [-1.65, -3.828, -10.433], [-4.662, -8.76, -10.192], [-1.62, -8.798, -10.18], [-0.094, -9.885, -10.063], [-3.141, -9.884, -10.059], [-1.613, -5.594, -9.519], [-0.04, -11.917, -9.485], [-3.08, -11.893, -9.479], [-4.656, -5.558, -9.457], [-1.582, -7.515, -8.86], [-5.784, -1.593, -8.83], [-4.618, -7.54, -8.812], [-2.777, -1.572, -8.777], [-4.547, -11.642, -8.182], [-1.501, -11.645, -8.176], [-3.071, -5.454, -8.149], [-0.042, -5.449, -8.144], [-3.066, -7.408, -7.43], [-0.018, -7.407, -7.423], [-4.531, -1.353, -7.399], [-1.51, -1.336, -7.36], [-3.038, -9.338, -7.211], [-6.081, -9.336, -7.207], [-4.512, -3.247, -7.136], [-1.477, -3.23, -7.114], [-4.558, -10.31, -6.826], [-1.518, -10.311, -6.82], [-2.995, -4.185, -6.776], [-6.04, -4.176, -6.772], [-4.57, -7.045, -6.279], [-3.048, -0.906, -6.267], [-1.534, -7.057, -6.29], [0.005, -0.923, -6.28], [-4.559, -10.758, -5.062], [-3.03, -4.672, -5.029], [-1.52, -10.765, -5.059], [0.007, -4.672, -5.028], [-4.557, -7.505, -4.484], [-3.038, -1.377, -4.484], [-1.519, -7.505, -4.484], [0.0, -1.377, -4.484], [-4.557, -2.371, -4.196], [-3.038, -8.498, -4.196], [-1.519, -2.371, -4.196], [0.0, -8.498, -4.196], [-4.557, -4.28, -3.866], [-3.038, -10.408, -3.866], [-1.519, -4.28, -3.866], [0.0, -10.408, -3.866], [-4.557, -6.171, -3.178], [-3.038, -0.043, -3.178], [-1.519, -6.171, -3.178], [0.0, -0.043, -3.178], [-4.557, -10.242, -2.462], [-3.038, -4.115, -2.462], [-1.519, -10.242, -2.462], [0.0, -4.115, -2.462], [-4.557, -12.133, -1.775], [-3.038, -6.005, -1.775], [-1.519, -12.133, -1.775], [0.0, -6.005, -1.775], [-4.557, -1.787, -1.445], [-3.038, -7.915, -1.445], [-1.519, -1.787, -1.445], [0.0, -7.915, -1.445], [-4.557, -8.908, -1.156], [-3.038, -2.78, -1.156], [-1.519, -8.908, -1.156], [0.0, -2.78, -1.156], [-4.557, -5.652, -0.616], [-3.038, -11.78, -0.616], [-1.519, -5.652, -0.616], [0.0, -11.78, -0.616], [-4.557, -9.376, 0.616], [-3.038, -3.248, 0.616], [-1.519, -9.376, 0.616], [0.0, -3.248, 0.616], [-4.557, -6.119, 1.156], [-3.038, -12.247, 1.156], [-1.519, -6.119, 1.156], [0.0, -12.247, 1.156], [-4.557, -0.985, 1.445], [-3.038, -7.113, 1.445], [-1.519, -0.985, 1.445], [0.0, -7.113, 1.445], [-4.557, -2.894, 1.775], [-3.038, -9.022, 1.775], [-1.519, -2.894, 1.775], [0.0, -9.022, 1.775], [-4.557, -4.785, 2.462], [-3.038, -10.913, 2.462], [-1.519, -4.785, 2.462], [0.0, -10.913, 2.462], [-4.557, -8.857, 3.178], [-3.038, -2.729, 3.178], [-1.519, -8.857, 3.178], [0.0, -2.729, 3.178], [-4.557, -10.747, 3.866], [-3.038, -4.619, 3.866], [-1.519, -10.747, 3.866], [0.0, -4.619, 3.866], [-4.557, -0.401, 4.196], [-3.038, -6.529, 4.196], [-1.519, -0.401, 4.196], [0.0, -6.529, 4.196], [-4.557, -7.522, 4.484], [-3.038, -1.394, 4.484], [-1.519, -7.522, 4.484], [0.0, -1.394, 4.484], [-4.557, -4.244, 5.017], [-3.023, -10.458, 5.109], [-1.52, -4.228, 5.027], [-0.004, -10.414, 5.034], [-4.575, -7.975, 6.261], [-3.026, -1.645, 6.353], [-1.557, -7.972, 6.285], [0.026, -1.828, 6.258], [-6.032, -10.812, 6.777], [-4.586, -4.764, 6.753], [-1.532, -4.772, 6.757], [-3.033, -10.852, 6.896], [-0.016, -5.718, 7.125], [-3.056, -5.703, 7.147], [-4.564, -11.815, 7.317], [-1.449, -1.673, 7.408], [-6.096, -7.596, 7.405], [-3.058, -7.606, 7.418], [-1.467, -11.734, 7.466], [-4.632, -1.534, 7.53], [-0.033, -9.458, 8.028], [-4.584, -3.428, 7.999], [-1.648, -3.45, 8.041], [-3.12, -9.505, 8.198], [-0.198, -1.253, 8.826], [-4.389, -7.388, 8.806], [-1.398, -7.214, 8.872], [-3.336, -1.552, 9.15], [-3.146, -3.491, 9.132], [-4.698, -9.385, 9.262], [-0.832, -11.899, 9.394], [-5.268, -11.172, 10.086], [-1.655, -8.729, 10.104], [-1.091, -5.94, 10.21], [-2.756, -4.97, 10.223], [-3.891, -0.249, 10.345], [-2.321, -11.417, 10.343], [-5.482, -5.207, 10.36], [-4.134, -6.568, 10.476], [-5.778, -8.55, 10.526], [-4.191, -0.596, 12.265], [-1.106, -6.545, 12.256], [-1.014, -3.436, 12.342], [-5.694, -4.922, 12.397], [-5.75, -8.2, 12.42], [-3.995, -3.54, 12.455], [-4.114, -9.71, 12.471], [-1.114, -9.676, 12.499], [-1.144, -0.399, 12.519], [-2.484, -4.894, 12.496], [-2.595, -8.171, 12.498], [-2.532, -11.141, 12.538], [-5.668, -11.12, 12.551], [-5.648, -1.98, 12.574], [-2.561, -1.976, 12.629], [-1.064, -6.558, 14.577], [-5.603, -5.044, 14.536], [-2.592, -5.044, 14.55], [-2.614, -8.085, 14.559], [-5.623, -8.089, 14.564], [-5.623, -11.172, 14.573], [-2.585, -1.976, 14.579], [-2.606, -11.175, 14.586], [-4.132, -0.455, 14.655], [-4.121, -9.615, 14.654], [-5.621, -1.978, 14.627], [-1.083, -9.62, 14.658], [-4.107, -3.537, 14.678], [-1.028, -3.505, 14.672], [-1.068, -0.432, 14.698], [-4.12, -6.568, 14.716], [-4.107, -0.447, 16.766], [-4.111, -9.63, 16.773], [-4.109, -6.574, 16.769], [-4.101, -3.521, 16.774], [-1.073, -0.444, 16.78], [-1.074, -9.629, 16.782], [-1.071, -6.572, 16.76], [-1.068, -3.521, 16.776], [-5.628, -11.158, 16.791], [-5.64, -8.1, 16.791], [-5.634, -5.048, 16.794], [-5.622, -1.98, 16.794], [-2.595, -11.162, 16.789], [-2.584, -8.099, 16.794], [-2.575, -5.047, 16.795], [-2.588, -1.981, 16.801], [-2.591, -11.165, 18.948], [-2.591, -8.1, 18.972], [-2.588, -5.052, 18.969], [-2.588, -1.984, 18.945], [-5.626, -11.165, 18.945], [-5.626, -8.1, 18.972], [-5.627, -5.051, 18.966], [-5.626, -1.985, 18.946], [-4.108, -9.631, 18.952], [-4.108, -6.572, 18.97], [-4.107, -3.516, 18.955], [-4.108, -0.444, 18.945], [-1.07, -9.63, 18.953], [-1.069, -6.572, 18.964], [-1.068, -3.516, 18.958], [-1.069, -0.443, 18.946], [-1.068, -9.624, 21.114], [-1.071, -6.584, 21.193], [-1.071, -3.526, 21.131], [-1.068, -0.446, 21.105], [-4.106, -9.623, 21.151], [-4.108, -6.581, 21.196], [-4.109, -3.525, 21.131], [-4.106, -0.446, 21.109], [-2.585, -8.103, 21.133], [-2.591, -5.049, 21.137], [-2.591, -1.978, 21.105], [-2.585, -11.164, 21.104], [-5.629, -8.102, 21.136], [-5.628, -5.049, 21.136], [-5.623, -1.978, 21.105], [-5.626, -11.164, 21.103]]}, "structure_relaxed_in_r2scan": {"lattice_angstrom": [[-6.077, 0.0, 0.0], [0.0, -12.256, 0.0], [0.637, -4.252, 37.687]], "species": ["Ti", "Ti", "Ti", "Ti", "Ti", "C", "C", "Ti", "C", "C", "Ti", "Ti", "C", "C", "C", "C", "C", "Ti", "Ti", "Ti", "Ti", "O", "O", "Ti", "Ti", "C", "C", "Ti", "Ti", "O", "O", "O", "Ga", "Ga", "O", "Ga", "Ga", "O", "O", "Ga", "Ga", "Ga", "Ga", "O", "O", "O", "O", "O", "O", "O", "O", "Ga", "Ga", "Ga", "Ga", "O", "O", "O", "O", "Ga", "Ga", "Ga", "Ga", "O", "O", "O", "O", "O", "O", "O", "O", "Ga", "Ga", "Ga", "Ga", "O", "O", "O", "O", "Ga", "Ga", "Ga", "Ga", "O", "O", "O", "O", "O", "O", "O", "O", "Ga", "Ga", "Ga", "Ga", "O", "O", "O", "O", "Ga", "Ga", "Ga", "Ga", "O", "O", "O", "O", "O", "O", "O", "O", "Ga", "Ga", "Ga", "Ga", "O", "O", "O", "O", "Ga", "Ga", "Ga", "Ga", "O", "O", "O", "O", "O", "O", "O", "O", "Ga", "Ga", "Ga", "Ga", "O", "O", "O", "O", "Ga", "Ga", "Ga", "Ga", "O", "O", "O", "O", "O", "O", "O", "O", "Ga", "Ga", "Ga", "Ga", "O", "O", "O", "Ga", "Ga", "Ga", "O", "Ga", "O", "O", "O", "O", "O", "O", "O", "O", "Ga", "Ga", "Ga", "O", "Ga", "Ga", "O", "Ga", "O", "O", "Ga", "O", "C", "C", "C", "Ti", "Ti", "O", "O", "C", "O", "Ti", "Ti", "Ti", "Ti", "Ga", "Ti", "Ti", "C", "C", "C", "C", "C", "C", "C", "Ti", "Ti", "C", "Ti", "Ti", "Ti", "Ti", "Ti", "C", "C", "C", "C", "C", "C", "C", "C", "Ti", "Ti", "Ti", "Ti", "Ti", "Ti", "Ti", "Ti", "C", "C", "C", "C", "C", "C", "C", "C", "Ti", "Ti", "Ti", "Ti", "Ti", "Ti", "Ti", "Ti", "C", "C", "C", "C", "C", "C", "C", "C", "Ti", "Ti", "Ti", "Ti", "Ti", "Ti", "Ti", "Ti"], "cartesian_positions_angstrom": [[-1.711, -8.446, -14.498], [-4.754, -5.36, -14.46], [-1.716, -5.359, -14.427], [-1.729, -11.534, -14.439], [-4.766, -11.532, -14.447], [-0.178, -6.921, -14.413], [-3.249, -6.921, -14.411], [-4.749, -8.413, -14.478], [-3.237, -9.969, -14.384], [-0.2, -9.968, -14.385], [-1.726, -2.333, -14.394], [-4.766, -2.345, -14.398], [-0.214, -0.797, -14.273], [-3.246, -0.796, -14.276], [-0.182, -3.836, -14.22], [-3.258, -3.837, -14.209], [-1.703, -5.486, -12.451], [-3.241, -9.956, -12.373], [-0.177, -9.956, -12.371], [-0.253, -6.982, -12.344], [-3.155, -6.983, -12.339], [-4.78, -11.402, -12.327], [-1.746, -11.407, -12.308], [-0.264, -0.521, -12.174], [-3.297, -0.527, -12.172], [-1.703, -8.45, -12.183], [-4.74, -8.43, -12.154], [-0.242, -4.175, -11.963], [-3.171, -4.164, -11.963], [-4.743, -3.914, -10.593], [-0.091, -6.008, -10.61], [-3.254, -6.0, -10.609], [-4.989, -2.014, -10.579], [-1.956, -1.994, -10.546], [-1.688, -3.865, -10.404], [-4.687, -8.74, -10.178], [-1.647, -8.764, -10.173], [-0.124, -9.834, -10.04], [-3.162, -9.835, -10.038], [-1.647, -5.593, -9.501], [-0.034, -11.922, -9.531], [-3.085, -11.911, -9.527], [-4.689, -5.58, -9.459], [-1.595, -7.516, -8.802], [-5.813, -1.604, -8.763], [-4.631, -7.54, -8.767], [-2.805, -1.582, -8.73], [-4.535, -11.639, -8.166], [-1.488, -11.646, -8.17], [-3.087, -5.451, -8.117], [-0.048, -5.446, -8.113], [-3.076, -7.398, -7.421], [-0.033, -7.397, -7.415], [-4.478, -1.332, -7.422], [-1.452, -1.325, -7.406], [-3.038, -9.326, -7.149], [-6.084, -9.324, -7.145], [-4.501, -3.226, -7.054], [-1.466, -3.217, -7.045], [-4.559, -10.32, -6.834], [-1.52, -10.328, -6.833], [-2.985, -4.175, -6.77], [-6.027, -4.167, -6.767], [-4.579, -7.033, -6.255], [-3.008, -0.892, -6.243], [-1.542, -7.039, -6.263], [0.034, -0.907, -6.253], [-4.558, -10.739, -5.038], [-3.028, -4.659, -5.003], [-1.519, -10.744, -5.037], [0.009, -4.659, -5.003], [-4.557, -7.505, -4.484], [-3.038, -1.377, -4.484], [-1.519, -7.505, -4.484], [0.0, -1.377, -4.484], [-4.557, -2.371, -4.196], [-3.038, -8.498, -4.196], [-1.519, -2.371, -4.196], [0.0, -8.498, -4.196], [-4.557, -4.28, -3.866], [-3.038, -10.408, -3.866], [-1.519, -4.28, -3.866], [0.0, -10.408, -3.866], [-4.557, -6.171, -3.178], [-3.038, -0.043, -3.178], [-1.519, -6.171, -3.178], [0.0, -0.043, -3.178], [-4.557, -10.242, -2.462], [-3.038, -4.115, -2.462], [-1.519, -10.242, -2.462], [0.0, -4.115, -2.462], [-4.557, -12.133, -1.775], [-3.038, -6.005, -1.775], [-1.519, -12.133, -1.775], [0.0, -6.005, -1.775], [-4.557, -1.787, -1.445], [-3.038, -7.915, -1.445], [-1.519, -1.787, -1.445], [0.0, -7.915, -1.445], [-4.557, -8.908, -1.156], [-3.038, -2.78, -1.156], [-1.519, -8.908, -1.156], [0.0, -2.78, -1.156], [-4.557, -5.652, -0.616], [-3.038, -11.78, -0.616], [-1.519, -5.652, -0.616], [0.0, -11.78, -0.616], [-4.557, -9.376, 0.616], [-3.038, -3.248, 0.616], [-1.519, -9.376, 0.616], [0.0, -3.248, 0.616], [-4.557, -6.119, 1.156], [-3.038, -12.247, 1.156], [-1.519, -6.119, 1.156], [0.0, -12.247, 1.156], [-4.557, -0.985, 1.445], [-3.038, -7.113, 1.445], [-1.519, -0.985, 1.445], [0.0, -7.113, 1.445], [-4.557, -2.894, 1.775], [-3.038, -9.022, 1.775], [-1.519, -2.894, 1.775], [0.0, -9.022, 1.775], [-4.557, -4.785, 2.462], [-3.038, -10.913, 2.462], [-1.519, -4.785, 2.462], [0.0, -10.913, 2.462], [-4.557, -8.857, 3.178], [-3.038, -2.729, 3.178], [-1.519, -8.857, 3.178], [0.0, -2.729, 3.178], [-4.557, -10.747, 3.866], [-3.038, -4.619, 3.866], [-1.519, -10.747, 3.866], [0.0, -4.619, 3.866], [-4.557, -0.401, 4.196], [-3.038, -6.529, 4.196], [-1.519, -0.401, 4.196], [0.0, -6.529, 4.196], [-4.557, -7.522, 4.484], [-3.038, -1.394, 4.484], [-1.519, -7.522, 4.484], [0.0, -1.394, 4.484], [-4.556, -4.257, 4.999], [-3.022, -10.467, 5.081], [-1.522, -4.248, 5.009], [-0.004, -10.424, 5.01], [-4.571, -7.994, 6.237], [-3.024, -1.67, 6.325], [-1.545, -7.985, 6.268], [0.024, -1.865, 6.234], [-6.028, -10.817, 6.766], [-4.579, -4.775, 6.754], [-1.533, -4.787, 6.76], [-3.028, -10.867, 6.886], [-0.013, -5.73, 7.064], [-3.055, -5.732, 7.088], [-4.561, -11.845, 7.23], [-1.453, -1.693, 7.392], [-6.08, -7.601, 7.435], [-3.05, -7.629, 7.426], [-1.46, -11.754, 7.426], [-4.635, -1.556, 7.535], [-0.018, -9.475, 8.008], [-4.565, -3.443, 7.985], [-1.666, -3.46, 8.014], [-3.126, -9.522, 8.164], [-0.187, -1.278, 8.78], [-4.429, -7.395, 8.764], [-1.405, -7.233, 8.845], [-3.327, -1.553, 9.116], [-3.14, -3.495, 9.151], [-4.689, -9.392, 9.272], [-0.779, -11.924, 9.376], [-5.217, -11.201, 10.01], [-1.656, -8.792, 10.097], [-1.111, -6.0, 10.262], [-2.754, -4.962, 10.23], [-3.837, -0.253, 10.362], [-2.256, -11.443, 10.318], [-5.498, -5.242, 10.373], [-4.131, -6.582, 10.497], [-5.814, -8.614, 10.517], [-4.205, -0.586, 12.263], [-1.12, -6.541, 12.278], [-1.022, -3.429, 12.401], [-5.701, -4.961, 12.418], [-5.757, -8.212, 12.448], [-3.99, -3.532, 12.489], [-4.143, -9.691, 12.516], [-1.14, -9.661, 12.534], [-1.166, -0.365, 12.568], [-2.481, -4.889, 12.518], [-2.614, -8.156, 12.49], [-2.548, -11.105, 12.557], [-5.703, -11.107, 12.572], [-5.614, -2.01, 12.608], [-2.536, -1.962, 12.63], [-1.088, -6.555, 14.624], [-5.615, -5.024, 14.568], [-2.595, -5.028, 14.582], [-2.636, -8.077, 14.588], [-5.646, -8.085, 14.585], [-5.64, -11.172, 14.588], [-2.595, -1.958, 14.592], [-2.625, -11.16, 14.605], [-4.143, -0.44, 14.694], [-4.136, -9.602, 14.701], [-5.628, -1.963, 14.66], [-1.104, -9.601, 14.674], [-4.11, -3.527, 14.711], [-1.034, -3.497, 14.699], [-1.079, -0.423, 14.732], [-4.137, -6.56, 14.731], [-4.116, -0.439, 16.783], [-4.127, -9.626, 16.789], [-4.127, -6.562, 16.778], [-4.112, -3.503, 16.791], [-1.084, -0.433, 16.794], [-1.088, -9.619, 16.803], [-1.086, -6.56, 16.781], [-1.081, -3.505, 16.799], [-5.649, -11.145, 16.825], [-5.654, -8.092, 16.821], [-5.648, -5.034, 16.829], [-5.633, -1.972, 16.836], [-2.606, -11.154, 16.823], [-2.598, -8.092, 16.818], [-2.589, -5.031, 16.828], [-2.593, -1.976, 16.846], [-2.604, -11.158, 18.959], [-2.605, -8.089, 18.981], [-2.601, -5.039, 18.981], [-2.601, -1.971, 18.961], [-5.64, -11.159, 18.958], [-5.642, -8.089, 18.981], [-5.639, -5.039, 18.981], [-5.638, -1.97, 18.964], [-4.122, -9.622, 18.963], [-4.125, -6.565, 18.98], [-4.12, -3.508, 18.976], [-4.12, -0.436, 18.966], [-1.085, -9.623, 18.957], [-1.086, -6.564, 18.968], [-1.081, -3.508, 18.982], [-1.08, -0.436, 18.97], [-1.082, -9.614, 21.124], [-1.087, -6.57, 21.21], [-1.084, -3.51, 21.138], [-1.08, -0.44, 21.122], [-4.12, -9.618, 21.154], [-4.125, -6.57, 21.202], [-4.123, -3.509, 21.14], [-4.117, -0.443, 21.122], [-2.599, -8.097, 21.118], [-2.605, -5.038, 21.134], [-2.6, -1.982, 21.105], [-2.597, -11.149, 21.099], [-5.646, -8.097, 21.122], [-5.644, -5.037, 21.131], [-5.637, -1.983, 21.108], [-5.641, -11.149, 21.097]]}}], "notes_on_the_results": {"notes": ["at electron barriers under 0.31 eV the Fermi level is inside r²SCAN's own conduction band, whose electrons may hold the barrier up", "a negative interface energy may mean that the two crystals gain by reacting, or may come from where a free chemical potential was put in its range. The barrier is that of the arrangements found, and another search could give a different one", "the search could add or remove atoms at the chemical potentials given, as if from a reservoir, and the interface energy includes what that gained; had the two crystals been their only source, with pure elements left over, the same cells would give 1.52 J/m², or less if those elements reacted in turn", "the valence edge is the highest level on the k-mesh, without spin–orbit coupling, so the gap and the hole barrier may be a little over this method's converged values"]}, "run_times": ["structure search with the learned potential PET-MAD, 5 runs (189 to 265 atoms): 928 to 1,174 s each on 16 vCPUs (AMD EPYC, Intel Xeon).", "r²SCAN relaxation, 2 runs (189 to 262 atoms): 216 to 743 s each on 16 vCPUs (Intel Xeon).", "r²SCAN single point (189 atoms): 1,263 s on 16 vCPUs (Intel Xeon).", "r²SCAN single point (262 atoms): 492 s on 16 vCPUs (Intel Xeon)."]}